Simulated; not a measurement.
{"formula": "C10H18N2O6Zn2", "space_group": "P2_1/c", "property": "electric field gradients and quadrupole couplings", "method": {"name": "r²SCAN+rVV10", "program": "dft", "known_error": "In our tests on 74 crystals, 83 quadrupole couplings of various elements lay typically 10% from the measured ones, and within 25% four times in five, though small ones can be far off."}, "notes": ["The gradients are for atoms at rest. Vzz is the tensor's principal value of largest size. A coupling is the size of eQVzz/h, for the isotope's tabulated quadrupole moment Q (Stone, IAEA, INDC(NDS)-0833, 2021). A site's number counts its element's sites in the structure's order.", "Our tests had no ²H, and no ¹⁴N in a molecule. Where water or a CH₃, NH₃ or NH₄ group turns, a measured coupling is an average, and can be far smaller.", "The remaining notes are on the crystal's structure and ground state.", "The gap in r²SCAN+rVV10 is typically 20 to 30% too narrow, by our tests."], "caution": "Some of these results are doubtful; see the notes after them.", "values": {"sites": {"N": {"Vzz_1e21_V_per_m2": -7.23, "asymmetry": 0.02, "Vzz_axis": "at 71° to its shortest bond (to C)", "isotope": "14N", "quadrupole_coupling_size_MHz": 3.57, "highest_NQR_line_MHz": 2.69}, "H1": {"Vzz_1e21_V_per_m2": 2.7, "asymmetry": 0.08, "isotope": "2H", "quadrupole_coupling_size_MHz": 0.187, "highest_NQR_line_MHz": 0.144}, "H2": {"Vzz_1e21_V_per_m2": 2.54, "asymmetry": 0.05, "isotope": "2H", "quadrupole_coupling_size_MHz": 0.176, "highest_NQR_line_MHz": 0.134}, "H3": {"Vzz_1e21_V_per_m2": 3.16, "asymmetry": 0.06, "isotope": "2H", "quadrupole_coupling_size_MHz": 0.218, "highest_NQR_line_MHz": 0.167}, "H4": {"Vzz_1e21_V_per_m2": 2.54, "asymmetry": 0.04, "isotope": "2H", "quadrupole_coupling_size_MHz": 0.176, "highest_NQR_line_MHz": 0.134}, "H5": {"Vzz_1e21_V_per_m2": 2.59, "asymmetry": 0.06, "isotope": "2H", "quadrupole_coupling_size_MHz": 0.179, "highest_NQR_line_MHz": 0.137}, "H6": {"Vzz_1e21_V_per_m2": 2.59, "asymmetry": 0.06, "isotope": "2H", "quadrupole_coupling_size_MHz": 0.179, "highest_NQR_line_MHz": 0.137}, "H7": {"Vzz_1e21_V_per_m2": 2.49, "asymmetry": 0.07, "isotope": "2H", "quadrupole_coupling_size_MHz": 0.172, "highest_NQR_line_MHz": 0.132}, "H8": {"Vzz_1e21_V_per_m2": 2.74, "asymmetry": 0.05, "isotope": "2H", "quadrupole_coupling_size_MHz": 0.189, "highest_NQR_line_MHz": 0.145}, "H9": {"Vzz_1e21_V_per_m2": 2.69, "asymmetry": 0.04, "isotope": "2H", "quadrupole_coupling_size_MHz": 0.186, "highest_NQR_line_MHz": 0.141}, "Zn": {"Vzz_1e21_V_per_m2": 4.38, "asymmetry": 0.58, "isotope": "67Zn", "quadrupole_coupling_size_MHz": 12.9, "highest_NQR_line_MHz": 3.66}, "C1": {"Vzz_1e21_V_per_m2": 2.74, "asymmetry": 0.32}, "C2": {"Vzz_1e21_V_per_m2": 2.77, "asymmetry": 0.36}, "C3": {"Vzz_1e21_V_per_m2": 3.15, "asymmetry": 0.36}, "C4": {"Vzz_1e21_V_per_m2": 3.99, "asymmetry": 0.42}, "C5": {"Vzz_1e21_V_per_m2": 0.69, "asymmetry": 0.7}, "O1": {"Vzz_1e21_V_per_m2": -9.65, "asymmetry": 0.76, "isotope": "17O", "quadrupole_coupling_size_MHz": 5.98, "highest_NQR_line_MHz": 1.65}, "O2": {"Vzz_1e21_V_per_m2": -11.1, "asymmetry": 0.97, "isotope": "17O", "quadrupole_coupling_size_MHz": 6.88, "highest_NQR_line_MHz": 1.83}, "O3": {"Vzz_1e21_V_per_m2": -13.0, "asymmetry": 0.4, "isotope": "17O", "quadrupole_coupling_size_MHz": 8.03, "highest_NQR_line_MHz": 2.34}}}, "structure": {"cell": {"a": 7.598, "b": 12.971, "c": 6.431, "beta": 108.49}, "sites": [["N", "4e", 0.1577, 0.0624, 0.1281], ["H", "4e", 0.0403, 0.042, 0.3776], ["H", "4e", 0.1079, 0.5749, 0.7776], ["H", "4e", 0.1891, 0.7484, 0.7326], ["H", "4e", 0.2195, 0.5652, 0.4612], ["H", "4e", 0.2322, 0.0569, 0.8393], ["H", "4e", 0.3403, 0.0923, 0.4408], ["H", "4e", 0.4006, 0.5153, 0.8065], ["H", "4e", 0.3742, 0.6139, 0.1739], ["H", "4e", 0.4887, 0.1114, 0.0507], ["Zn", "4e", 0.0645, 0.2136, 0.1007], ["C", "4e", 0.0431, 0.001, 0.2307], ["C", "4e", 0.1534, 0.0108, 0.9212], ["C", "4e", 0.3502, 0.0644, 0.2845], ["C", "4e", 0.4619, 0.2469, 0.2198], ["C", "4e", 0.4866, 0.1308, 0.2156], ["O", "4e", 0.0579, 0.7299, 0.1819], ["O", "4e", 0.3043, 0.2157, 0.7139], ["O", "4e", 0.4033, 0.6969, 0.7728]], "relaxed_in": "r²SCAN+rVV10", "starting_structure": "a measured one from the Crystallography Open Database"}, "ground_state": {"method": "r²SCAN+rVV10", "program": "dft", "energy_above_hull_meV_per_atom": 108, "magnetic_order": "none"}, "notes_on_the_results": {"notes": ["Among the atoms of N, Vzz lies along 2 different directions.", "By Löwdin's projections, N's p orbital along the axis of Vzz holds 1.62 electrons, and the two across it 1.17 each on average. These counts move charge from anions to cations, so they compare only between sites with like neighbours, and to about 0.03 electron. In our tests such counts followed large changes of a gradient, but not always those of about 10%.", "Where the asymmetry is near 1, Vzz's sign and axis say little."]}, "run_times": {"this_property": ["r²SCAN+rVV10 single point with electric field gradients (76 atoms, 90 k-points): 29 s on 16 vCPUs (AMD EPYC).", "r²SCAN+rVV10 single point (76 atoms, 90 k-points): 51 s on 16 vCPUs (AMD EPYC).", "Together these used 21 vCPU-minutes."]}}